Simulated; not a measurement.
{"molecule": "YCp2Br", "what": "The cross section and rate for the ionisation of bromobis(cyclopentadienyl)yttrium by electrons, with its polarisability, in the gas", "formula": "C10H10BrY", "ligands": {"Cp": "cyclopentadienyl"}, "about": "Each species is calculated as one molecule in vacuum, in its lowest form found. Molecules are chosen to fill series, and some have never been made.", "series": ["The ions of MCp2Br, in the gas", "The ions of YCp2X, in the gas", "The ions of YCp₃₋ₙBrₙ, in the gas"], "method": {"structure": "The lowest form found of the neutral, a singlet, from starts that the learned potential OrbMol-v2 proposed. It was relaxed in ωB97X-D3(BJ), in PySCF.", "cross_section": "The binary-encounter-Bethe (BEB) model of Kim and Rudd (Phys. Rev. A 50, 3954), a formula with no fitted constant, on the binding and kinetic energies of Hartree–Fock orbitals from PySCF 2.15.1. Those are in def2-TZVP. The level with the largest share (98%) of the orbital that ωB97X-D3(BJ)'s ion lacks is moved to ωB97M-V's vertical ionisation energy, as is any that lies above that, and the others keep Hartree–Fock's energies, which are often too deep. The rates depend strongly on those levels, so they're rougher than the peak. It's the total over all the ions that a collision gives, but leaves out excitation followed by autoionisation. Orbitals of like energies are listed together. Atoms beyond Ne have that basis uncontracted, and SBKJC core potentials, after Huo and Kim (Chem. Phys. Lett. 319, 576). Ionisation from those cores is left out.", "on_G₀W₀'s_levels": "The same sum, on ωB97X-D3(BJ)'s orbitals in that basis, with their binding energies from PySCF's G₀W₀ (density-fitted, by analytic continuation), and with no level moved. Each estimates a band of the photoelectron spectrum, without spin–orbit coupling, though beyond about 20 eV a real band often breaks up into satellites. Levels that DFT puts deeper than 40 eV only keep DFT's energies, and are marked so. A level's make-up is Löwdin's, in the free atoms' orbitals.", "dipole_and_polarisability": "ωB97M-V without its VV10 term, in PySCF, with all electrons in x2c-TZVPPall and diffuse functions. The polarisability is the electronic part alone, from the dipole in small static fields."}, "checks_against_measurements": ["On 1 measured peak cross section of a transition metal's compound, BEB on Hartree–Fock's levels is off by 0.30 Å² (2.0%), but that is too few to judge. BEB on G₀W₀'s levels is off by 9.7%.", "The rates, and the cross sections away from the peak, aren't checked.", "On 23 measured first photoelectron bands of transition metals' compounds (mostly closed shells), G₀W₀ is off by a mean of 0.25 eV (2.6%) and at most 0.7 eV, which passes the limit of 5% that was set beforehand. Their deeper levels aren't checked.", "On 16 measured polarisabilities (of hydrides, halides, three metallocenes and OsO4), ωB97M-V is off by a mean of 0.31 Å³ (3.6%), which passes the limit of 6% that was set beforehand, as do its trends. It had no case like this one, so this counts as unchecked."], "vertical_ionisation_energy_eV": {"ωB97M-V": 8.5, "PBE0-D3(BJ)": 8.08, "r²SCAN-D4": 7.89, "B2GP-PLYP-D3(BJ)": 8.26}, "Hartree–Fock_orbitals_[binding_eV,kinetic_eV,electrons]": [[8.6, 29.0, 2, "moved to the ionisation energy"], [9.2, 28.3, 2], [9.5, 28.1, 4], [10.2, 16.7, 2], [10.4, 18.2, 2], [10.9, 19.8, 2], [14.1, 27.5, 2], [14.6, 36.6, 8], [15.1, 24.9, 2], [15.3, 34.0, 8], [19.5, 25.9, 4], [20.4, 35.5, 8], [26.0, 14.3, 2], [26.4, 41.2, 8], [31.8, 39.6, 4], [35.7, 34.9, 6], [60.6, 24.3, 2], [305.9, 435.9, 20]], "BEB_cross_section_Å²": {"10 eV": 0.605, "12 eV": 2.76, "15 eV": 6.08, "20 eV": 12.3, "30 eV": 20.9, "50 eV": 27.9, "70 eV": 29.1, "100 eV": 28.1, "200 eV": 22.0, "500 eV": 12.8, "1000 eV": 7.7}, "its_peak": {"eV": 70, "Å²": 29.1}, "BEB_rate_coefficient_for_Maxwellian_electrons_m³_per_s": {"kT = 2 eV": {"value": 1.3e-15, "with_the_methods'_highest_and_lowest_ionisation_energies": [1.3e-15, 1.4e-15]}, "kT = 3 eV": {"value": 8.6e-15, "with_the_methods'_highest_and_lowest_ionisation_energies": [8.6e-15, 9.3e-15]}, "kT = 5 eV": {"value": 4.8e-14, "with_the_methods'_highest_and_lowest_ionisation_energies": [4.8e-14, 5e-14]}, "kT = 10 eV": {"value": 2.2e-13, "with_the_methods'_highest_and_lowest_ionisation_energies": [2.2e-13, 2.3e-13]}}, "on_G₀W₀'s_levels": {"G₀W₀_levels_[binding_eV,kinetic_eV,electrons,make-up]": [[8.5, 29.2, 2, "66% C 2p, 30% Br 4p"], [9.0, 30.1, 2, "94% C 2p"], [9.3, 29.7, 4, "84% C 2p"], [9.7, 17.0, 2, "91% Br 4p"], [9.9, 20.0, 2, "64% Br 4p, 23% C 2p"], [10.2, 20.5, 2, "82% Br 4p"], [13.0, 31.6, 2, "85% C 2p"], [13.3, 36.6, 8, "79% C 2p"], [13.6, 25.2, 2, "88% C 2p"], [13.9, 34.9, 8, "70% C 2p, 26% H 1s"], [17.7, 26.4, 4, "56% C 2p, 30% H 1s"], [18.2, 36.3, 8, "48% C 2p, 25% C 2s"], [22.0, 15.0, 2, "87% Br 4s"], [22.6, 41.8, 8, "54% C 2s, 29% C 2p"], [26.9, 40.0, 4, "60% C 2s, 22% C 2p"], [32.0, 35.0, 6, "93% Y 4p"], [53.8, 24.4, 2, "96% Y 4s", "DFT's"], [279.9, 435.4, 20, "99% C 1s", "DFT's"]], "BEB_cross_section_Å²": {"10 eV": 0.802, "12 eV": 3.3, "15 eV": 7.53, "20 eV": 14.7, "30 eV": 24.5, "50 eV": 31.9, "70 eV": 33.1, "100 eV": 31.6, "200 eV": 24.5, "500 eV": 14.1, "1000 eV": 8.5}, "its_peak": {"eV": 68, "Å²": 33.1}, "BEB_rate_coefficient_for_Maxwellian_electrons_m³_per_s": {"kT = 2 eV": 1.5e-15, "kT = 3 eV": 1e-14, "kT = 5 eV": 5.7e-14, "kT = 10 eV": 2.6e-13}, "agreement": "Its first level, at 8.47 eV, is within 1% of ωB97M-V's vertical ionisation energy without its spin–orbit shift. Its peak is 13% above that on Hartree–Fock's levels, and its rate at kT = 3 eV is 21% above theirs."}, "in_ωB97M-V": {"dipole_moment_D": 3.81, "mean_polarisability_Å³": 23.7}, "atoms_in_ωB97X-D3(BJ)_Å": "Y 0.000 0.000 0.000; C -0.209 -0.814 2.457; C -1.043 -1.670 1.701; C -0.215 -2.445 0.844; C 1.133 -2.076 1.086; C 1.138 -1.059 2.073; H -0.549 -0.087 3.197; H -2.132 -1.707 1.754; H -0.553 -3.216 0.149; H 2.011 -2.499 0.596; H 2.024 -0.576 2.490; C 1.820 1.493 -1.098; C 2.328 0.168 -1.138; C 1.514 -0.585 -2.021; C 0.507 0.280 -2.532; C 0.701 1.564 -1.967; H 2.234 2.322 -0.519; H 3.196 -0.203 -0.592; H 1.650 -1.636 -2.279; H -0.274 0.009 -3.245; H 0.081 2.442 -2.147; Br -2.191 1.468 0.190", "run_times": ["ωB97X-D3(BJ) relaxations of a neutral species, with its vibrations, and its single points in four functionals and with spin–orbit coupling, and its ions at that structure, its Hartree–Fock orbitals and its dipole in small fields, in PySCF (22 atoms): 1,519 s on 16 vCPUs (AMD EPYC).", "ωB97X-D3(BJ) single points of a neutral and its cation, with the neutral's Hartree–Fock orbitals and G0W0 levels, in PySCF (22 atoms): 417 s on 16 vCPUs (AMD EPYC)."]}